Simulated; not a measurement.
{"formula": "BaAs2O6", "space_group": "C2/c", "property": "Bader charges", "method": {"name": "r²SCAN, with Bader's analysis of the density", "program": "our DFT code", "known_error": "In our tests on over 100 crystals, our DFT code's and VASP's mean charges of an element differed by 0.01 e in the median, and by about 0.3 e at most, in perchlorates, where our DFT code's match a calculation with all the electrons."}, "notes": ["Sites are numbered by element in the order of the structure's list, and are given only where an element's atoms differ by 0.05 e or more.", "A Bader charge is not an oxidation state: in a salt it's usually smaller, and in an alloy it also counts how the atoms share the space.", "Our own script averages the atoms' charges, and gives any maximum of the density on a bond between two like atoms of a non-metal or metalloid to those atoms.", "The remaining notes are on the crystal's structure and ground state.", "A real form can lie above another if it is made at high pressure or temperature. DFT can also misrank two forms, as r²SCAN puts rutile above anatase, and hcp Co above bcc.", "The gap in r²SCAN is typically 20 to 30% too narrow, by our tests."], "values": {"mean_charges_e": {"Ba": 1.71, "As": 2.8, "O": -1.22}, "charges_of_unlike_sites_e": {"As1": 2.84, "As2": 2.77}, "mean_basin_volumes_Å3": {"Ba": 24.9, "As": 6.8, "O": 14.9}}, "structure": {"cell": {"a": 7.357, "b": 17.849, "c": 4.991, "beta": 128.47}, "sites": [["Ba", "4e", 0, 0.1442, 0.25], ["As", "4e", 0, 0.5344, 0.25], ["As", "4e", 0, 0.6878, 0.25], ["O", "8f", 0.1444, 0.2678, 0.6461], ["O", "8f", 0.1776, 0.4695, 0.606], ["O", "8f", 0.1834, 0.3844, 0.0375]], "relaxed_in": "r²SCAN", "starting_structure": "a calculated one from the Materials Project"}, "ground_state": {"method": "r²SCAN", "program": "our DFT code", "energy_above_hull_meV_per_atom": 10, "magnetic_order": "none"}, "notes_on_the_results": {"notes": ["The remaining notes are on the crystal's structure and ground state.", "The crystal lies 10 meV per atom above another structure of this formula, one built by analogy with a form of SrAs₂O₆, in space group P6_3/mcm."]}, "run_times": {"this_property": ["Our DFT code, r²SCAN single point with Bader charges (18 atoms, 180 k-points): 7 s on 16 vCPUs (AMD EPYC)."]}}